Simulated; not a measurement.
{"formula": "Ca8AgZn2", "space_group": "C2/m", "property": "electric field gradients and quadrupole couplings", "method": {"name": "r²SCAN", "program": "dft", "known_error": "In our tests on 74 crystals, none a known magnet or with a U, 83 quadrupole couplings lay typically 10% from the measured ones, but small ones can be far off, and in four salts with nearly degenerate d orbitals Fe's Mössbauer splittings were mostly 1.6 to 3 times too large."}, "notes": ["The gradients are for atoms at rest. Vzz is the tensor's principal value of largest size. A coupling is the size of eQVzz/h, for the isotope's tabulated quadrupole moment Q (Stone, IAEA, INDC(NDS)-0833, 2021). A site's number counts its element's sites in the structure's order.", "The gradients are those of the magnetic state, whose order, uneven filling of the orbitals or slight distortion can give a site a gradient or an asymmetry that the structure's symmetry forbids. Where it makes a site's atoms differ, the largest is given. An NQR line leaves out the hyperfine field of that order, which would split it."], "caution": "Some of these results are doubtful; see the notes after them.", "structure": {"cell": {"a": 18.903, "b": 5.292, "c": 7.384, "beta": 106.96}, "sites": [["Ca", "4i", 0.0951, 0, 0.4509], ["Ca", "4i", 0.1682, 0, 0.9687], ["Ca", "4i", 0.2949, 0, 0.682], ["Ca", "4i", 0.4671, 0, 0.2095], ["Ag", "2a", 0, 0, 0], ["Zn", "4i", 0.3154, 0, 0.2877]], "relaxed_in": "r²SCAN", "starting_structure": "a calculated one from the Alexandria database"}, "values": {"sites": {"Ca1": {"Vzz_1e21_V_per_m2": 1.29, "asymmetry": 0.99, "isotope": "43Ca", "quadrupole_coupling_size_MHz": 1.27, "highest_NQR_line_MHz": 0.244}, "Ca2": {"Vzz_1e21_V_per_m2": -0.51, "asymmetry": 0.05, "isotope": "43Ca", "quadrupole_coupling_size_MHz": 0.506, "highest_NQR_line_MHz": 0.108}, "Ca3": {"Vzz_1e21_V_per_m2": -0.2, "asymmetry": 0.87, "isotope": "43Ca", "quadrupole_coupling_size_MHz": 0.199, "highest_NQR_line_MHz": 0.039}, "Ca4": {"Vzz_1e21_V_per_m2": 0.91, "asymmetry": 0.5, "isotope": "43Ca", "quadrupole_coupling_size_MHz": 0.893, "highest_NQR_line_MHz": 0.187}, "Ag": {"Vzz_1e21_V_per_m2": 3.35, "asymmetry": 0.59}, "Zn": {"Vzz_1e21_V_per_m2": -2.73, "asymmetry": 0.28, "Vzz_axis": "along b", "isotope": "67Zn", "quadrupole_coupling_size_MHz": 8.06, "highest_NQR_line_MHz": 2.38}}}, "ground_state": {"method": "r²SCAN", "program": "dft", "energy_above_hull_meV_per_atom": 34, "magnetic_order": "antiferromagnetic", "kind_of_order_is_decided_in_this_method": false}, "notes_on_the_results": {"notes": ["At Ca1, Ca2, Ca3, Ca4 and Ag, a coarser mesh of k-points may change the gradient by up to a quarter, or by 0.04 × 10²¹ V/m² where it is small.", "Where the asymmetry is near 1, Vzz's sign and axis say little.", "The remaining notes are on the crystal's structure and ground state.", "The magnetic order is undecided, since the lowest states are too close to rank with confidence. Each spin is spread over several atoms or lies between them. The spin density's absolute value adds up to 1.81 μB per formula unit, and the moments within atomic spheres, without their signs, to 0.27. The state that counts as parallel spins has a net moment of 0.69 μB per formula unit, though part of that state's own spin density is opposed, so that its absolute value adds up to 0.90. DFT often gives a metal weak moments that the real one lacks, so this one's may not be real."]}, "run_times": {"this_property": ["r²SCAN single point with electric field gradients, 2 runs (22 atoms, spin-polarised): 5.1 min (288 k-points) and 20 min (144 k-points) on 16 vCPUs (Intel Xeon).", "r²SCAN single point with electric field gradients (22 atoms, 288 k-points, spin-polarised): 12 min on 32 vCPUs (Intel Xeon).", "r²SCAN single point with electric field gradients (22 atoms, 144 k-points, spin-polarised): 28 min on 4 vCPUs (Intel Xeon).", "Together these used 15 vCPU-hours."]}}